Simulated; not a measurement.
{"formula": "Sr2EuSbO6", "space_group": "P2_1/c", "property": "electric field gradients and quadrupole couplings", "method": {"name": "r²SCAN", "program": "dft", "known_error": "In our tests on 74 crystals, none a known magnet or with a U, 83 quadrupole couplings lay typically 10% from the measured ones, but small ones can be far off, and in four salts with nearly degenerate d orbitals Fe's Mössbauer splittings were mostly 1.6 to 3 times too large."}, "notes": ["The gradients are for atoms at rest. Vzz is the tensor's principal value of largest size. A coupling is the size of eQVzz/h, for the isotope's tabulated quadrupole moment Q (Stone, IAEA, INDC(NDS)-0833, 2021). A site's number counts its element's sites in the structure's order.", "Spin–orbit coupling is left out, which can move the gradients at and beside Eu and Sb. In our tests it moved some heavy elements' by next to nothing, and Bi's in Bi₂Se₃ by over half.", "The gradients are those of the magnetic state, whose order, uneven filling of the orbitals or slight distortion can give a site a gradient or an asymmetry that the structure's symmetry forbids. Where it makes a site's atoms differ, the largest is given. An NQR line leaves out the hyperfine field of that order, which would split it.", "The remaining notes are on the crystal's structure and ground state.", "r²SCAN puts Eu's filled 4f levels too high, which narrows the gap of a compound of divalent Eu or closes it, and its volume can be 5% too small. It also binds trivalent Eu too weakly, by about 0.6 eV for each Eu atom beyond its usual error, in our test against measurement.", "Beside the open 4f shell of trivalent Ce, Eu or Yb, the gap in r²SCAN usually opens at the 4f levels, and was 4 to 8 times too narrow in our tests on five oxides.", "r²SCAN can choose the wrong magnetic order, or give one to a crystal that really has none."], "caution": "Some of these results are doubtful; see the notes after them.", "structure": {"cell": {"a": 5.86, "b": 5.924, "c": 10.199, "beta": 125.44}, "sites": [["Sr", "4e", 0.2409, 0.0376, 0.7504], ["Eu", "2a", 0, 0, 0], ["Sb", "2d", 0.5, 0, 0.5], ["O", "4e", 0.1884, 0.1961, 0.4587], ["O", "4e", 0.2603, 0.7282, 0.4516], ["O", "4e", 0.3523, 0.0278, 0.2684]], "relaxed_in": "r²SCAN", "starting_structure": "a calculated one from the Open Quantum Materials Database"}, "values": {"sites": {"Sr": {"Vzz_1e21_V_per_m2": -4.92, "asymmetry": 0.15, "isotope": "87Sr", "quadrupole_coupling_size_MHz": 36.3, "highest_NQR_line_MHz": 6.04}, "Eu": {"Vzz_1e21_V_per_m2": null}, "Sb": {"Vzz_1e21_V_per_m2": 1.13, "asymmetry": 0.98, "isotope": "121Sb", "quadrupole_coupling_size_MHz": 14.8, "highest_NQR_line_MHz": 3.93}, "O1": {"Vzz_1e21_V_per_m2": 6.68, "asymmetry": 0.12, "isotope": "17O", "quadrupole_coupling_size_MHz": 4.14, "highest_NQR_line_MHz": 1.24}, "O2": {"Vzz_1e21_V_per_m2": 7.34, "asymmetry": 0.26, "isotope": "17O", "quadrupole_coupling_size_MHz": 4.54, "highest_NQR_line_MHz": 1.34}, "O3": {"Vzz_1e21_V_per_m2": 7.25, "asymmetry": 0.16, "isotope": "17O", "quadrupole_coupling_size_MHz": 4.49, "highest_NQR_line_MHz": 1.34}}}, "ground_state": {"method": "r²SCAN", "program": "dft", "energy_above_hull_meV_per_atom": 0, "magnetic_order": "ferromagnetic"}, "notes_on_the_results": {"notes": ["In 10²¹ V/m², Vzz comes out as +3.04 (asymmetry 0.10) at Eu. That isn't given as a value, since the f shell isn't half full, and this calculation can't be relied on for which of its orbitals are filled.", "By Löwdin's projections, Sb's p orbital along the axis of Vzz holds 0.59 electrons, and the two across it 0.59 each on average. These counts move charge from anions to cations, so they compare only between sites with like neighbours, and to about 0.03 electron. In our tests an imbalance of under 0.2 electron followed the gradient poorly.", "Where the asymmetry is near 1, Vzz's sign and axis say little.", "The remaining notes are on the crystal's structure and ground state.", "Learned potentials relaxed some other structures of this formula and put them higher, and DFT didn't calculate them, so one may still be lower.", "Its Eu has a moment of about 6 μB, which marks it as trivalent, or nearly so. The real trivalent ion has no moment in its ground state, since its orbital moment, which is left out here, cancels its spin. r²SCAN also puts its one empty majority-spin 4f level at or just above the Fermi level, which closes any real gap or makes it far too narrow."]}, "run_times": {"this_property": ["r²SCAN single point with electric field gradients (20 atoms, 160 k-points, spin-polarised): 79 s on 16 vCPUs (AMD EPYC).", "r²SCAN single point (20 atoms, 160 k-points, spin-polarised): 87 s on 16 vCPUs (AMD EPYC).", "Together these used 44 vCPU-minutes."]}}